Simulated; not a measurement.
{"material": "amorphous Nb₀.₆Hf₀.₄O₂.₃ on GaN", "family": "amorphous insulators on GaN and silicon carbide", "design": {"channel": "GaN", "host": "Nb", "guest": "Hf", "share": 0.4, "nitrogen": 0}, "what": "one cell of amorphous Nb₀.₆Hf₀.₄O₂.₃", "formula": "Hf12Nb18O69", "method": "Quenched from the melt with the learned potential PET-MAD, which also gave the vibrations, and relaxed with its cell in r²SCAN (our DFT code). The gap with vibrations is from one snapshot, so its difference from the gap at rest is noisy. A gap is at Γ. It passes over one filled level for every 20 anions, and up to as many empty ones that are spread over fewer than ten atoms. The number of empty levels that are passed over is 0 in r²SCAN, 0 in HSE06, and in dielectric-dependent PBE0 0 at rest and 2 in the snapshot. So those four gaps may not all end on the same level. With no empty level passed over in each, and the same filled ones, the gaps would be 3.63, 4.67, 5.50 and 5.08 eV. Our DFT code is version 0.2.0, and VASP is version 6.6.1, in our patched build r10. PET-MAD gives forces in two ways, as the gradient of its energy and by a quicker direct prediction, which needn't agree with it. This cell was quenched with the gradient, and the glasses in the method's own check against measurements with the direct forces. The optical permittivity is from r²SCAN in VASP.", "check_against_measurements": {"summary": "Barriers for holes were compared with 18 photoemission values from three groups, mostly of simple oxides on GaN. A change of insulator within one group's values was 0.63 eV off, against 1.03 eV for predicting no change, but among the metal oxides alone it was hardly better than predicting no change. Barriers for electrons failed the same check (1.6 eV off, no better than no change), and oxynitrides, the interface's own dipole and the other properties are unchecked.", "properties": {"barrier for holes": {"bar": "missed, with an error in a change of 0.63 eV, where 0.5 was allowed and predicting no change gives 1.03", "least_change_taken_as_resolved": "0.65 eV"}}, "failed": {"barrier for electrons": "an error in a change of 1.63 eV, against a bar of 0.50 and 1.60 for predicting no change"}}, "known_limit": "Against 12 measured cases on GaN and SiC, ten of this method's conduction edges were within about 0.8 eV, as often high as low. MgO's was about 3 eV too low, and that of an oxide of Al and Ti 1.5 eV too high. So a change in the barrier for electrons between insulators was no better than predicting none.", "caveats": ["By our own rule, a cell is partly crystallised if its cations' strongest Bragg peak is over half a perfect crystal's. Glassy ones have 0.15 to 0.4 of it, and some lie between.", "The hybrid's gaps of these glasses can miss those of real films by about 2 eV either way. Silica's is 9.9 eV against a measured 8.9 (Afanas'ev and Stesmans, 2000), and MgO's barriers on GaN are 2.3 eV for holes and 0.1 for electrons, against a measured 1.2 and 2.8 (Supardan and colleagues, 2019)."], "quench_ps": 13.8, "partly_crystallised": false, "density_g_cm3": 5.351, "optical_permittivity_zz": 3.9, "gap_ev": {"r2scan": 3.63, "hse06": 4.673, "dielectric_dependent_pbe0": 5.497, "dielectric_dependent_pbe0_with_vibrations": null}, "cations": {"Hf": {"anions_around": 6.167, "median_bond_angstrom": 2.077}, "Nb": {"anions_around": 5.5, "median_bond_angstrom": 1.936}}, "largest_force_left_ev_angstrom": 0.058, "structure_from_learned_potential": {"lattice_angstrom": [[11.512, 0.0, 0.0], [0.0, 11.512, 0.0], [0.0, 0.0, 11.512]], "sites_fractional": [["O", 0.8687, 0.8052, 0.8858], ["O", 0.9115, 0.253, 0.5663], ["O", 0.1233, 0.1868, 0.7798], ["Hf", 0.7264, 0.3079, 0.5795], ["Hf", 0.1348, 0.7747, 0.3513], ["O", 0.8842, 0.6699, 0.1101], ["Nb", 0.8505, 0.4571, 0.3717], ["Hf", 0.4662, 0.4735, 0.265], ["O", 0.6473, 0.0911, 0.2888], ["O", 0.4779, 0.6001, 0.1421], ["Nb", 0.3292, 0.028, 0.0525], ["O", 0.9196, 0.2785, 0.9135], ["O", 0.6606, 0.2903, 0.9127], ["Hf", 0.3098, 0.1742, 0.7532], ["O", 0.0944, 0.6134, 0.3066], ["O", 0.9892, 0.3483, 0.3452], ["O", 0.8453, 0.1554, 0.1045], ["O", 0.977, 0.5146, 0.4753], ["O", 0.271, 0.0775, 0.1973], ["O", 0.0249, 0.0494, 0.5204], ["Nb", 0.7251, 0.7455, 0.8292], ["Nb", 0.2163, 0.4784, 0.7083], ["O", 0.3255, 0.1474, 0.5239], ["O", 0.8005, 0.9043, 0.1213], ["O", 0.0239, 0.8095, 0.491], ["O", 0.5998, 0.378, 0.6822], ["O", 0.4377, 0.0415, 0.374], ["O", 0.415, 0.2685, 0.8666], ["Nb", 0.6083, 0.9456, 0.3568], ["O", 0.6453, 0.2725, 0.1272], ["Nb", 0.8592, 0.0214, 0.0215], ["O", 0.1944, 0.4883, 0.524], ["Hf", 0.9245, 0.5155, 0.6445], ["O", 0.444, 0.9163, 0.0662], ["Hf", 0.8033, 0.3124, 0.0322], ["Nb", 0.5051, 0.2831, 0.9925], ["Nb", 0.7853, 0.0172, 0.7282], ["O", 0.1484, 0.1972, 0.3823], ["O", 0.5814, 0.9666, 0.5179], ["Nb", 0.4861, 0.1071, 0.5407], ["O", 0.7263, 0.1526, 0.6756], ["O", 0.0776, 0.6134, 0.7096], ["Nb", 0.274, 0.0785, 0.3677], ["Nb", 0.9882, 0.1844, 0.4293], ["Hf", 0.7461, 0.5508, 0.1415], ["Nb", 0.0079, 0.7322, 0.8061], ["O", 0.4169, 0.3892, 0.0958], ["O", 0.7484, 0.4836, 0.9809], ["O", 0.3761, 0.7142, 0.9868], ["O", 0.8651, 0.6585, 0.7299], ["O", 0.267, 0.1146, 0.9262], ["O", 0.0665, 0.866, 0.7535], ["O", 0.9371, 0.0682, 0.7554], ["O", 0.5267, 0.8452, 0.268], ["O", 0.9021, 0.0791, 0.348], ["O", 0.5878, 0.2252, 0.4947], ["Nb", 0.9261, 0.9302, 0.4554], ["Hf", 0.5261, 0.766, 0.101], ["O", 0.2784, 0.3366, 0.6844], ["O", 0.3458, 0.5768, 0.6482], ["Nb", 0.6339, 0.2574, 0.2882], ["O", 0.224, 0.9076, 0.974], ["O", 0.6783, 0.7116, 0.1851], ["O", 0.2273, 0.583, 0.0837], ["O", 0.7644, 0.3011, 0.3905], ["O", 0.6443, 0.4563, 0.2625], ["O", 0.7769, 0.4733, 0.5239], ["O", 0.0503, 0.4028, 0.7038], ["O", 0.2799, 0.7188, 0.4394], ["O", 0.0846, 0.7101, 0.9474], ["O", 0.2611, 0.5031, 0.8606], ["O", 0.8479, 0.4117, 0.1792], ["O", 0.2995, 0.4776, 0.3347], ["O", 0.6589, 0.6014, 0.7725], ["O", 0.256, 0.0129, 0.7264], ["O", 0.8303, 0.9364, 0.5844], ["O", 0.2058, 0.8023, 0.1902], ["Hf", 0.3696, 0.5331, 0.9966], ["Nb", 0.2176, 0.7424, 0.0435], ["O", 0.4591, 0.1413, 0.0519], ["O", 0.8197, 0.3923, 0.7281], ["O", 0.632, 0.7519, 0.9615], ["O", 0.8283, 0.6041, 0.3117], ["Nb", 0.65, 0.4452, 0.8178], ["O", 0.4861, 0.5611, 0.4193], ["Nb", 0.8382, 0.7769, 0.2159], ["Hf", 0.9673, 0.2524, 0.7533], ["O", 0.7605, 0.8745, 0.3652], ["Hf", 0.1298, 0.0121, 0.8372], ["O", 0.5161, 0.4696, 0.9081], ["O", 0.472, 0.1166, 0.6973], ["O", 0.4825, 0.2986, 0.3051], ["O", 0.2022, 0.9444, 0.3904], ["Hf", 0.1244, 0.4639, 0.3699], ["O", 0.0097, 0.0079, 0.9804], ["O", 0.9728, 0.8445, 0.2876], ["O", 0.6833, 0.8717, 0.7435], ["Nb", 0.3401, 0.5802, 0.4847], ["O", 0.7563, 0.0329, 0.8964]]}, "structure_after_r2scan": {"lattice_angstrom": [[11.436, -0.052, -0.186], [-0.052, 11.681, -0.468], [-0.186, -0.468, 11.448]], "sites_fractional": [["O", 0.8703, 0.8121, 0.8935], ["O", 0.9093, 0.2564, 0.5653], ["O", 0.1277, 0.21, 0.7838], ["Hf", 0.7289, 0.3082, 0.5755], ["Hf", 0.1389, 0.774, 0.3715], ["O", 0.8803, 0.6542, 0.1165], ["Nb", 0.839, 0.456, 0.3633], ["Hf", 0.469, 0.4654, 0.269], ["O", 0.6367, 0.0794, 0.2764], ["O", 0.5203, 0.5782, 0.1404], ["Nb", 0.3348, 0.0127, 0.0515], ["O", 0.9165, 0.2938, 0.9154], ["O", 0.6508, 0.2834, 0.9077], ["Hf", 0.3014, 0.1837, 0.7141], ["O", 0.0902, 0.6153, 0.3154], ["O", 0.9868, 0.3453, 0.3402], ["O", 0.8522, 0.1609, 0.0994], ["O", 0.9702, 0.5169, 0.473], ["O", 0.2808, 0.0698, 0.2008], ["O", 0.0214, 0.0647, 0.5182], ["Nb", 0.7268, 0.7517, 0.8248], ["Nb", 0.2155, 0.49, 0.7061], ["O", 0.3326, 0.1596, 0.5271], ["O", 0.8278, 0.9047, 0.1158], ["O", 0.0315, 0.825, 0.5051], ["O", 0.6002, 0.3694, 0.6811], ["O", 0.4373, 0.036, 0.3834], ["O", 0.3878, 0.2605, 0.8627], ["Nb", 0.6095, 0.9427, 0.3532], ["O", 0.6419, 0.2661, 0.1275], ["Nb", 0.8692, 0.0216, 0.0178], ["O", 0.1922, 0.5, 0.5226], ["Hf", 0.9207, 0.5171, 0.6416], ["O", 0.4694, 0.9199, 0.0647], ["Hf", 0.796, 0.3108, 0.0327], ["Nb", 0.4963, 0.2707, 0.9809], ["Nb", 0.782, 0.0225, 0.7196], ["O", 0.1426, 0.1902, 0.3824], ["O", 0.5943, 0.972, 0.5174], ["Nb", 0.4976, 0.1086, 0.5407], ["O", 0.7208, 0.1519, 0.6664], ["O", 0.0784, 0.6202, 0.711], ["Nb", 0.2713, 0.0795, 0.3683], ["Nb", 0.9785, 0.1921, 0.4188], ["Hf", 0.7184, 0.5529, 0.1552], ["Nb", 0.0096, 0.7386, 0.8133], ["O", 0.4184, 0.381, 0.0922], ["O", 0.7331, 0.4767, 0.9912], ["O", 0.3829, 0.6986, 0.0104], ["O", 0.8655, 0.6648, 0.7281], ["O", 0.2531, 0.079, 0.9318], ["O", 0.0679, 0.8692, 0.7674], ["O", 0.9364, 0.0856, 0.7506], ["O", 0.5181, 0.8353, 0.2719], ["O", 0.8989, 0.0748, 0.3395], ["O", 0.59, 0.2237, 0.4842], ["Nb", 0.9329, 0.9374, 0.4556], ["Hf", 0.5298, 0.7682, 0.0952], ["O", 0.2722, 0.3482, 0.6701], ["O", 0.35, 0.5824, 0.6549], ["Nb", 0.6289, 0.2435, 0.2844], ["O", 0.2477, 0.8755, 0.0056], ["O", 0.6843, 0.726, 0.1805], ["O", 0.2378, 0.5705, 0.0974], ["O", 0.7693, 0.287, 0.381], ["O", 0.6478, 0.4484, 0.2839], ["O", 0.7716, 0.4669, 0.5235], ["O", 0.0489, 0.4126, 0.7014], ["O", 0.2877, 0.7232, 0.4546], ["O", 0.079, 0.7034, 0.9569], ["O", 0.2608, 0.5129, 0.8624], ["O", 0.8374, 0.415, 0.1826], ["O", 0.2991, 0.4778, 0.3347], ["O", 0.6653, 0.5955, 0.7818], ["O", 0.2322, 0.0289, 0.6979], ["O", 0.8326, 0.9373, 0.5818], ["O", 0.1968, 0.7893, 0.2072], ["Hf", 0.3751, 0.5227, 0.0016], ["Nb", 0.2139, 0.7258, 0.0604], ["O", 0.4609, 0.1344, 0.0365], ["O", 0.8219, 0.3967, 0.7288], ["O", 0.6341, 0.7639, 0.9547], ["O", 0.8155, 0.6024, 0.3184], ["Nb", 0.648, 0.4448, 0.8224], ["O", 0.4883, 0.562, 0.4258], ["Nb", 0.8457, 0.7804, 0.2074], ["Hf", 0.967, 0.2692, 0.755], ["O", 0.7635, 0.8799, 0.3571], ["Hf", 0.1155, 0.0382, 0.8172], ["O", 0.5066, 0.4612, 0.8962], ["O", 0.4708, 0.1181, 0.6962], ["O", 0.4789, 0.2968, 0.3027], ["O", 0.2016, 0.9491, 0.394], ["Hf", 0.1198, 0.4681, 0.3664], ["O", 0.0181, 0.0161, 0.9724], ["O", 0.9797, 0.8431, 0.2983], ["O", 0.6887, 0.8705, 0.7366], ["Nb", 0.3433, 0.584, 0.4907], ["O", 0.765, 0.0355, 0.8906]]}, "notes_on_the_results": {"why_null": "Values of dielectric_dependent_pbe0_with_vibrations that aren't known to be sound are left out."}, "run_times": ["r²SCAN and HSE06 on the channel's crystal in our DFT code (4 atoms): 11 s on 16 vCPUs (Intel Xeon).", "melt and quench of the insulator on the channel with PET-MAD, 10 runs (276 atoms): 835 to 1,958 s each on 16 vCPUs (AMD EPYC, Intel Xeon).", "r²SCAN relaxation of the stack in our DFT code, 10 runs (366 atoms): 348 to 1,530 s each on 16 vCPUs (AMD EPYC, Intel Xeon).", "melt, quench and vibrations of the glass with PET-MAD, on its energy's gradient, 6 runs (99 atoms): 2,327 to 3,731 s each on 4 vCPUs (AMD EPYC, Intel Xeon).", "r²SCAN relaxation of the glass in our DFT code, 6 runs (99 atoms): 388 to 841 s each on 16 vCPUs (AMD EPYC, Intel Xeon).", "levels of the glass in our DFT code, once with HSE06 and twice with dielectric-dependent PBE0, 6 runs (99 atoms): 376 to 937 s each on 16 vCPUs (AMD EPYC, Intel Xeon)."]}